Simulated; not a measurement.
{"formula": "Sc5ZrIr6", "space_group": "Immm", "property": "optical response and colour of a metal", "method": {"name": "r²SCAN", "program": "dft", "known_error": "In our tests on 21 metals, its reflectance near 633 nm missed the measured one by 4 percentage points in the median, but by 19 to 28 in copper, TiN and AuAl₂, and in an earlier test by 38 in VN."}, "notes": ["The spectrum is that of independent particles, without local fields or spin–orbit coupling. The free electrons' damping isn't calculated, but taken as 0.1 eV. The transitions between bands are smeared by 0.1 eV, and their lifetimes, which would smooth peaks and dips, are left out.", "A reflectance is a flat surface's at normal incidence, and the colour is that of its mirror reflection in daylight. They and ε are means over polarisations. The film is free-standing and has that mean ε, and the sunlight is AM1.5G. The sphere is far smaller than the wavelength, and a value for a range is a mean over photon energy. The dip is the lowest clear local minimum from 390 to 750 nm, and its place is only rough.", "The lowest plasmon is taken as the first energy at which ε₁ rises through zero with an ε₂ under 2, or under 5 if that zero is sharp. The strongest peak of energy loss can lie far higher. Over 8 eV ε₁ often grazes zero, so the plasmon can be many eV wide, and another zero could have counted. Its energy hasn't been tested against measurement."], "structure": {"cell": {"a": 4.61, "b": 6.345, "c": 13.83}, "sites": [["Sc", "2a", 0, 0, 0], ["Sc", "4i", 0, 0, 0.3311], ["Sc", "4j", 0.5, 0, 0.1668], ["Zr", "2d", 0.5, 0, 0.5], ["Ir", "4h", 0, 0.2485, 0.5], ["Ir", "8l", 0, 0.2508, 0.1657]], "relaxed_in": "r²SCAN", "starting_structure": "a calculated one from the Alexandria database"}, "values": {"unscreened_plasma_energy_of_free_electrons_eV": 5.09, "least_unscreened_plasma_energy_over_polarisations_eV": 3.17, "polarisation_of_plasmon_and_onset": "along a", "lowest_plasmon_eV": 12.8, "interband_onset_eV": null, "reflectance_percent": {"450 nm": 33, "550 nm": 45, "633 nm": 58, "650 nm": 59}, "permittivity_at_633_nm": {"ε1": -6.0, "ε2": 13}, "dip_in_reflectance": {"wavelength_nm": 420, "reflectance_percent": 32}, "interband_ε2": {"0.5 eV": 65, "0.75 eV": 36, "1 eV": 30, "1.25 eV": 31, "1.5 eV": 24, "2 eV": 12, "3 eV": 8.1, "5 eV": 18}, "plasmonic_quality_−ε1/ε2_at_633_nm": 0.46, "colour_CIELAB": {"L*": 74, "a*": 7, "b*": 16, "C*": 18}, "sunlight_absorbed_by_an_opaque_piece_percent": 41, "daylight_through_a_10_nm_film_percent": 40, "width_of_hyperbolic_range_eV": 0.0, "absorption_of_a_small_sphere_in_water_um2_per_um3": {"400 to 700 nm": 19, "700 to 1350 nm": 5.2}, "mean_interband_ε2_from_800_to_2500_nm": 35}, "ground_state": {"method": "r²SCAN", "program": "dft", "energy_above_hull_meV_per_atom": 16, "magnetic_order": "none"}, "notes_on_the_results": {"notes": ["The free electrons' plasma energy is 5.09 eV (5.9 along a, 3.2 along b and 5.7 along c). The plasmon is given for light polarised along a, where the crystal conducts best. That polarisation's ε₁ first rises through zero at 2.38 eV, but with an ε₂ of 7.4 that is too damped to count as a plasmon. The lowest zero that is sharp, or has little loss, is the plasmon at 12.80 eV.", "Up to 8 eV, the mean ε₂ of the transitions between bands has a local peak of 21 at 4.5 eV. For light polarised along a, the ε₂ of the transitions between bands is already over 1 at 0.3 eV, the lowest energy that is looked at, so no onset is given. A clear window, in which it stays under 1 just above the plasmon, is looked for only where the plasmon lies under 5 eV.", "At 633 nm, depending on the polarisation, it reflects 57% along a, 59% along b and 57% along c, a contrast of 2 points.", "Between 0.5 and 5 eV, a small sphere of it in water absorbs with its most prominent peak at 2.32 eV, where its cross-section for each volume is 26 μm² per μm³ and ε is −0.82 + 7.7i for the polarisation that absorbs most. The sphere's plasmon needs ε₁ near −3.5 and a small ε₂.", "From 0.38 eV to 1.25 eV, ε₁ is negative for one polarisation and positive for another, and that is the widest of several such stretches. But to count as hyperbolic it has to be larger in size than ε₂ in both, and no such range is 0.05 eV wide. Within that stretch it comes nearest at 1.12 eV, where ε is −20 + 26i along a, 7.8 + 46i along b and −19 + 26i along c.", "The remaining notes are on the crystal's structure and ground state.", "Another structure of this formula, one from Alexandria in space group Immm too, with much the same sites, lies 7 meV per atom below the crystal."]}, "run_times": {"this_property": ["r²SCAN single point with independent-particle optics (12 atoms, 320 k-points, 160-point k-mesh for the optics, 207 bands, k·p interpolation between the k-points): 3.2 min on 4 vCPUs (AMD EPYC)."]}}